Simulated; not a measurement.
{"formula": "Tl2CeScTe4", "space_group": "P2/m", "property": "refractive index and optical absorption", "method": {"name": "r²SCAN+rVV10 by independent particles, moved to HSE06's gap, without excitons, local fields, phonons or spin–orbit coupling", "program": "dft", "known_error": "We have no test on magnets, and in our tests on 54 other crystals with direct gaps over 1.2 eV, it missed the refractive index measured below the gap by 3% on average."}, "notes": ["In a magnet one shift for all transitions is crude, and those within an ion's own shell, which colour many such crystals, are missing. With Tl, spin–orbit coupling could lower the edge by anything from almost nothing to about 1.2 eV, and no value from this spectrum is corrected for that. If p, d or f levels of Tl and Te form a band edge, spin–orbit coupling mixes them, which can brighten a weak or forbidden transition, though not one that parity forbids, and can shrink the spread between polarisations. r²SCAN+rVV10 misplaces the f levels of Ce, so the transitions from or to them are unreliable.", "Spin–orbit coupling, which is left out, splits a partly filled f shell, and may change the gap and this spectrum markedly.", "The onsets share the error of HSE06's gap. We have no test on such magnets, and in our tests on 44 magnetic insulators of 3d metals HSE06 missed the measured gap by 0.7 eV on average.", "The remaining notes are on the crystal's structure and ground state.", "r²SCAN leaves the 4f electron of trivalent Ce at the Fermi level, which can make an insulator a metal. A partly filled 4f shell has several states in r²SCAN, and a calculation can end in one that is up to 0.1 eV per atom above the lowest.", "Beside the open 4f shell of trivalent Ce, Eu or Yb, the gap in r²SCAN+rVV10 usually opens at the 4f levels, and was 4 to 8 times too narrow in our tests on five oxides.", "r²SCAN+rVV10 can choose the wrong magnetic order, or give one to a crystal that really has none."], "caution": "Some of these results are doubtful; see the notes after them.", "values": {"refractive_index_at_long_wavelengths": 3.13, "electronic_permittivity": 9.82, "refractive_index_at_589_nm": 3.9, "refractive_index_at_589_nm_by_polarisation": {"along b": 3.81, "at 45° from c": 3.93, "at 28° from a": 3.97}, "birefringence_at_long_wavelengths": 0.069, "birefringence_at_589_nm": 0.163, "abbe_number": null, "onset_of_direct_absorption_at_1_per_μm_eV": 1.64, "onset_above_band_gap_eV": 0.88, "onset_of_direct_absorption_at_10_per_μm_eV": 2.27, "direct_absorption_at_589_nm_per_μm": 6.7, "efficiency_of_an_ideal_solar_cell_0.5_μm_thick_by_direct_absorption_percent": 13.4}, "structure": {"cell": {"a": 7.669, "b": 4.402, "c": 8.42, "beta": 107.32}, "sites": [["Tl", "1a", 0, 0, 0], ["Tl", "1e", 0.5, 0.5, 0], ["Ce", "1f", 0, 0.5, 0.5], ["Sc", "1g", 0.5, 0, 0.5], ["Te", "2m", 0.2583, 0, 0.7183], ["Te", "2n", 0.2817, 0.5, 0.2913]], "relaxed_in": "r²SCAN+rVV10", "starting_structure": "a calculated one from the Alexandria database"}, "ground_state": {"method": "r²SCAN+rVV10", "program": "dft", "energy_above_hull_meV_per_atom": 21, "magnetic_order": "antiferromagnetic"}, "notes_on_the_results": {"notes": ["Every transition is moved up by 0.22 eV, which makes the least direct gap 0.94 eV, as in HSE06. The band gap in HSE06 is 0.76 eV, and without phonons nothing is absorbed between the two.", "The transition across r²SCAN+rVV10's least direct gap is weak: its Kane energy 2|p|²/m is 0.01 eV, as a mean over polarisations. The first transition at that point whose mean Kane energy is 1 eV or more lies 1.38 eV higher.", "Direct absorption that is under 1 per μm, but can still matter in a thick piece, begins at the least direct gap of 0.94 eV.", "Some polarisation reaches 1 per μm at 1.58 eV, and at 1.77 eV all of them do, a spread of 0.19 eV. The first polarisation lies along b and the last at 48° from a, 90° apart.", "Up to 8 eV, the mean ε₂, smoothed by 0.1 eV, has a peak of 17 at 4.5 eV.", "Light of 589 nm lies above the direct gap, so the index there is the real part of a complex one, which we haven't tested and which can change fast with the wavelength. The mean index rises by 0.4590 from 656 to 486 nm, for an Abbe number of 6.3, which doesn't count, since the crystal absorbs at or near those wavelengths.", "Sunlight (AM1.5G) offers 56.8 mA/cm² above the band gap of 0.76 eV, of which a film 500 nm thick on a mirror, with no reflection at its front, absorbs 31.2 by direct transitions. With only the radiative loss of a perfect absorber with that gap, a film's efficiency would be 13.4%."]}, "run_times": {"this_property": ["HSE06 single point with band energies (16 atoms, 16 k-points, bands at 5 k-points, spin-polarised): 31 min on 16 vCPUs (Intel Xeon).", "HSE06 single point with band energies (16 atoms, 16 k-points, bands at 5 k-points, spin-polarised): 7.7 min on 32 vCPUs (Intel Xeon).", "PBEsol+U single point, 2 runs (16 atoms, 6 k-points, spin-polarised): 34 to 49 s each on 4 vCPUs (Intel Xeon).", "PBEsol+U search for the lowest filling of the orbitals (16 atoms, 6 k-points, spin-polarised, light settings): 2.6 min on 4 vCPUs (Intel Xeon).", "r²SCAN+rVV10 single point with independent-particle optics, 2 runs (16 atoms, 75 k-points, spin-polarised): 95 s (1 k-point for the optics, 61 empty bands) and 34 min (127 empty bands, k·p interpolation between the k-points) on 16 vCPUs (Intel Xeon).", "Together these used 22 vCPU-hours."]}}